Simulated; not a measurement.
{"formula": "MoPd14Cu", "space_group": "P4/mmm", "property": "optical response and colour of a metal", "method": {"name": "r²SCAN", "program": "dft", "known_error": "In our tests on 21 metals, its reflectance near 633 nm missed the measured one by 4 percentage points in the median, but by 19 to 28 in copper, TiN and AuAl₂, and in an earlier test by 38 in VN."}, "notes": ["The spectrum is that of independent particles, without local fields or spin–orbit coupling. The free electrons' damping isn't calculated, but taken as 0.1 eV. The transitions between bands are smeared by 0.1 eV, and their lifetimes, which would smooth peaks and dips, are left out.", "A reflectance is a flat surface's at normal incidence, and the colour is that of its mirror reflection in daylight. They and ε are means over polarisations. The film is free-standing and has that mean ε, and the sunlight is AM1.5G. The sphere is far smaller than the wavelength, and a value for a range is a mean over photon energy.", "The lowest plasmon is taken as the first energy at which ε₁ rises through zero with an ε₂ under 2, or under 5 if that zero is sharp. The strongest peak of energy loss can lie far higher. Over 8 eV ε₁ often grazes zero, so the plasmon can be many eV wide, and another zero could have counted. Its energy hasn't been tested against measurement."], "values": {"unscreened_plasma_energy_of_free_electrons_eV": 3.61, "least_unscreened_plasma_energy_over_polarisations_eV": 2.92, "polarisation_of_plasmon_and_onset": "across c", "lowest_plasmon_eV": 8.08, "interband_onset_eV": null, "reflectance_percent": {"450 nm": 66, "550 nm": 70, "633 nm": 74, "650 nm": 75}, "permittivity_at_633_nm": {"ε1": -19, "ε2": 23}, "interband_ε2": {"0.5 eV": 129, "0.75 eV": 106, "1 eV": 91, "1.25 eV": 58, "1.5 eV": 39, "2 eV": 22, "3 eV": 13, "5 eV": 5.2}, "plasmonic_quality_−ε1/ε2_at_633_nm": 0.86, "colour_CIELAB": {"L*": 87, "a*": 1, "b*": 4, "C*": 4}, "sunlight_absorbed_by_an_opaque_piece_percent": 26, "daylight_through_a_10_nm_film_percent": 19, "width_of_hyperbolic_range_eV": 0.0, "absorption_of_a_small_sphere_in_water_um2_per_um3": {"400 to 700 nm": 13, "700 to 1350 nm": 2.3}, "mean_interband_ε2_from_800_to_2500_nm": 83}, "structure": {"cell": {"a": 5.531, "c": 7.7}, "sites": [["Mo", "1a", 0, 0, 0], ["Pd", "1b", 0, 0, 0.5], ["Pd", "1d", 0.5, 0.5, 0.5], ["Pd", "2e", 0, 0.5, 0.5], ["Pd", "2f", 0, 0.5, 0], ["Pd", "8r", 0.2487, 0.2487, 0.2413], ["Cu", "1c", 0.5, 0.5, 0]], "relaxed_in": "r²SCAN", "starting_structure": "a calculated one from the Alexandria database"}, "ground_state": {"method": "r²SCAN", "program": "dft", "energy_above_hull_meV_per_atom": 17, "magnetic_order": "none"}, "notes_on_the_results": {"notes": ["The free electrons' plasma energy is 3.61 eV (3.9 across c and 2.9 along c). The plasmon is given for light polarised across c, where the crystal conducts best. With the transitions between bands, the lowest plasmon lies at 8.08 eV, where that polarisation's ε₁ rises through zero and ε₂, with the free electrons' part, is 1.6.", "For light polarised across c, the ε₂ of the transitions between bands is already over 1 at 0.3 eV, the lowest energy that is looked at, so no onset is given. A clear window, in which it stays under 1 just above the plasmon, is looked for only where the plasmon lies under 5 eV.", "At 633 nm, depending on the polarisation, it reflects 73% across c and 76% along c, a contrast of 4 points by the unrounded values.", "The absorption of a small sphere of it in water has no strong, clear peak between 0.5 and 5 eV, but rises to 103 μm² per μm³ by 5 eV. The sphere's plasmon needs ε₁ near −3.5 and a small ε₂.", "From 0.49 eV to 0.86 eV, ε₁ is negative for one polarisation and positive for another. But to count as hyperbolic it has to be larger in size than ε₂ in both, and no such range is 0.05 eV wide. Within that stretch it comes nearest at 0.76 eV, where ε is −31 + 104i across c and 11 + 116i along c."]}, "run_times": {"this_property": ["r²SCAN single point with independent-particle optics (16 atoms, 256 k-points, 291 bands, k·p interpolation between the k-points): 9.1 min on 4 vCPUs (Intel Xeon)."]}}